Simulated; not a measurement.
{"formula": "K2Si4O9", "space_group": "P6_3/m", "property": "spin–orbit splittings at the band edges", "method": {"name": "r²SCAN with spin–orbit coupling", "program": "dft", "known_error": "In our tests on 11 semiconductors with no atom heavier than tellurium, r²SCAN's split-off energies were typically 5% under the measured ones (in Carrier and Wei, arXiv:cond-mat/0403409), while its gaps are usually too narrow, and its spin splittings have had only one test against measurement (Sakano et al., arXiv:1205.3005)."}, "notes": ["The bands, and so the gap, were made self-consistent with spin–orbit coupling, with no atom moved.", "The crystal has an inversion, which with time reversal keeps every level twofold, so no band's spins are split.", "The remaining notes are on the crystal's structure and ground state.", "The measured crystal that matches it was made under high pressure, and may be only metastable at normal pressure.", "The gap in r²SCAN is typically 20 to 30% too narrow, by our tests."], "structure": {"cell": {"a": 6.615, "c": 9.533}, "sites": [["K", "4f", "1/3", "2/3", 0.0569], ["Si", "2b", 0, 0, 0], ["Si", "6h", 0.3652, 0.1308, 0.25], ["O", "6h", 0.4907, 0.4174, 0.25], ["O", "12i", 0.0214, 0.7898, 0.6061]], "relaxed_in": "r²SCAN", "starting_structure": "a measured one from the Crystallography Open Database"}, "values": {"r²SCAN_gap_without_the_coupling_eV": 5.56, "r²SCAN_gap_with_the_coupling_eV": 5.56, "valence_top_at": "M", "conduction_bottom_at": "Γ", "valence_spin_splitting_meV": 0, "valence_spin_splitting_coefficient_α_eV_Å": 0, "conduction_spin_splitting_meV": 0, "conduction_spin_splitting_coefficient_α_eV_Å": 0}, "ground_state": {"method": "r²SCAN", "program": "dft", "energy_above_hull_meV_per_atom": 0, "magnetic_order": "none"}, "notes_on_the_results": {"notes": ["Without the coupling, neither edge is a threefold level that lies clear of the other bands, so no split-off energy is given."]}, "run_times": {"this_property": ["r²SCAN+SOC single point with band energies (30 atoms, 48 k-points, with a search for the band edges): 4.4 min on 16 vCPUs (AMD EPYC)."]}}